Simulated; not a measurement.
{"fragment": "CH2CH2I", "formula": "C2H4I", "covered_by": "F*, 10 in the cell, or 9.9 a nm²", "face": "Rh(111)", "about": "Part of a network of reactions for the thermal atomic layer deposition of Rh on itself. The slab was cut from the crystal at rev-vdW-DF2's lattice (a = 3.811 Å), and is 6.6 Å thick, with its lowest 50% of atoms held. In rev-vdW-DF2's tests of this slab with Cl, CO and an adatom, a finer k-mesh than the energies' moved an energy of adsorption by up to 0.01 eV (0.6%), a wider cell (where the site was the same) by 0.04 eV (2.1%), and more held layers by 0.06 eV (3.0%), where the percentages are of those energies' mean size. The clean slab has no moment in rev-vdW-DF2, but r²SCAN+rVV10 has a magnetic state that is 3 meV an atom lower, which isn't used.", "method": "Plane-wave PAW DFT in our DFT code. rev-vdW-DF2 made the structures and vibrations, from starts that learned potentials proposed, and r²SCAN+rVV10, optB88-vdW and RPBE are single points on those structures. optB88-vdW is close kin to rev-vdW-DF2, so their agreement shows little. RPBE has no dispersion, so it binds large fragments too weakly, to the slab and to each other. A star marks what is adsorbed. Energies are electronic, with no zero-point energy unless they say so. PET-MAD ran with D3 dispersion. The slab is Rh64, with its lowest 32 atoms held, in a cell of 1.01 nm² by 25 Å, with a dipole correction. Its k-mesh is 2×2 shifted for structures and 3×3 shifted for energies, which are extrapolated from a Gaussian smearing of 0.2 eV. Each energy had a search for lower electronic states. rev-vdW-DF2's also tested for a magnet, and the other methods have spin only where it found one. In a bond or a structure the slab's atoms are marked (s) and the layer's (l), and z is from the slab's highest atom under the layer alone. Atoms count as bonded within 1.22 times the sum of their covalent radii plus 0.1 Å, and hollows of different stacking aren't told apart. Wavenumbers are with the slab held still, so by the reduced mass the stretch of a bond to one of its atoms is too low, by up to about half where that atom is much the lighter. The layer is held still too, so the stretch of a heavy atom's bond to one of its light atoms can be several times too low. The layer's copies are spectators, and whatever the equation names is added to them. Every structure has that same count, which stay whole on the slab but are arranged anew, and its energy is taken against the layer alone, as its own search arranged it, which needn't be the lowest way. What is added can squeeze the spectators into the rest of a small cell, which can cost more than on a wide face at this coverage. Only a metal atom that is added, bare or in a complex, may bond to spectators, and not if one of its ligands is their like. Any other bond to one counts as another species, and so as another step. Whether such a layer would form, or last at a process's temperature, isn't tested here.", "the_layer_alone_in_rev-vdW-DF2": {"copies_by_their_bonds": {"F to 2 Rh": 4, "F to 1 Rh": 3, "F to 3 Rh": 3}}, "known_errors": ["Against 9 binding energies of H, O and small molecules on Ru, Rh and Ir, derived from measurements, the mean absolute error was 0.33 eV (29% of the mean size) in rev-vdW-DF2, 0.49 (43%) in r²SCAN+rVV10, 0.33 (29%) in optB88-vdW and 0.29 (25%) in RPBE. In rev-vdW-DF2, all of them were too strong. RPBE's error is mostly that of NH₃ and two alkanes, which it binds too weakly or not at all. In rev-vdW-DF2, 7 differences between them of over 0.2 eV (0.61 on average) were 25% off, and 100% had the right sign. So rev-vdW-DF2 missed our pass mark (0.2 eV and 25%, with differences under 50% off and 85% right in sign). Trends between faces are barely tested. No measured case had a halogen, a precursor or a large ligand, or was on Mo or a compound.", "That check is of clean faces. Among spectators only two values were checked, water's binding among O on Ru and CO's barrier to burning among O on Rh (with 0.44 of a layer, against the measured 0.5), and the mean absolute error was 0.18 eV (20% of the mean size) in rev-vdW-DF2, 0.33 (37%) in r²SCAN+rVV10, 0.18 (21%) in optB88-vdW and 0.27 (30%) in RPBE. These are too few for a pass.", "A lower arrangement may exist. A fragment that is no step's reactant has seldom had such a start.", "Of 161 random states and tops on covered faces, a search twice as long from another seed found one lower by over 0.1 eV for 29 (18%), by 1.12 eV at most, and only a higher one for 25. It found one for 1 of the 2 that had none.", "In 14 random cases with no spin in the narrower cells, VASP's r²SCAN+rVV10 gave the saddles' heights over their two ends within 0.008 eV of this program's on average (1.0% of their mean size), and 0.04 eV at worst."], "search": "The learned potential PET-MAD relaxed 72 starts, and then 32 changes to the lowest. Some were set aside, as it bonded to a spectator (13 starts); it broke up (12 starts). Another learned potential relaxed the lowest again. DFT relaxed 5 of the proposed structures.", "reaction": "2 CH4(g) + HI(g) → CH2CH2I* + 2.5 H2(g)", "its_energy_eV": {"covered": {"rev-vdW-DF2": 0.39, "r²SCAN+rVV10": 0.51, "optB88-vdW": 0.34, "RPBE": 2.12, "range": "1.78 eV, 212% of their mean size (0.17 eV without RPBE)", "signs": "agree"}}, "in_rev-vdW-DF2": {"bonded": "C to 1 Rh; I to 2 Rh", "bonds_to_the_slab_Å": {"C1–Rh(s)": [2.13], "I7–Rh(s)": [2.68, 2.75]}, "own_bonds_Å": {"C1–H2": 1.1, "C1–H3": 1.1, "C1–C4": 1.49, "C4–H5": 1.1, "C4–H6": 1.1, "C4–I7": 2.21}, "bader_charge_e": 0.62, "bader_charges_e": {"C1": -0.13, "H2": 0.12, "H3": 0.08, "C4": -0.16, "H5": 0.14, "H6": 0.07, "I7": 0.5}, "work_function_eV": {"the_layer_alone": 7.8, "with_it": 6.55}, "wavenumbers_cm-1": "57 80 108 183 223 274 385 467 636 792 1006 1023 1066 1131 1234 1358 1382 2935 2952 3026 3047", "to_the_nearest_spectators_Å": ["H2–F(l) 2.00", "H5–F(l) 2.02", "H3–F(l) 2.30"], "structure_Å": "C1 0.00 0.00 2.13; H2 -1.07 0.17 2.29; H3 0.57 0.93 2.28; C4 0.54 -1.05 3.04; H5 1.64 -1.11 3.07; H6 0.09 -1.01 4.04; I7 0.03 -3.08 2.36; Rh(s) 0.10 -0.63 0.09; Rh(s) 1.40 -3.00 -0.02; Rh(s) -1.25 -2.99 0.00; F(l) -2.80 -0.76 1.88; F(l) 3.23 -1.13 1.82; F(l) 2.68 1.56 1.62"}, "notes": ["On the clean face it relaxed to C2H4* + I*."], "run_times": ["a search for a fragment's layers with the learned potential PET-MAD (88 atoms): 1,709 s on 16 vCPUs (AMD EPYC).", "anneals by molecular dynamics, and relaxations with a learned potential, and not DFT (74 atoms): 104 s on one shared H100.", "relaxations with a learned potential, and not DFT, 2 runs (74 to 81 atoms): 1 to 2 s each on one shared H100.", "rev-vdW-DF2 relaxation of a slab in our DFT code, 10 runs (74 to 81 atoms): 43 to 255 s each on 16 vCPUs (AMD EPYC, Intel Xeon).", "rev-vdW-DF2 single point on a slab in our DFT code, with a search for lower electronic states, 5 runs (74 to 81 atoms): 21 to 1,318 s each on 16 vCPUs (AMD EPYC, Intel Xeon).", "a search for a fragment's poses with the learned potential PET-MAD (71 atoms): 422 s on 16 vCPUs (AMD EPYC).", "a search for a fragment's poses among spectators with the learned potential PET-MAD (81 atoms): 265 s on 16 vCPUs (Intel Xeon).", "r²SCAN+rVV10 single point on a slab in our DFT code, with a search for lower electronic states, 2 runs (74 to 81 atoms): 342 to 402 s each on 16 vCPUs (Intel Xeon).", "optB88-vdW single point on a slab in our DFT code, with a search for lower electronic states, 2 runs (74 to 81 atoms): 79 to 104 s each on 16 vCPUs (Intel Xeon).", "RPBE single point on a slab in our DFT code, with a search for lower electronic states, 2 runs (74 to 81 atoms): 83 to 107 s each on 16 vCPUs (Intel Xeon).", "rev-vdW-DF2 force constants of an adsorbate by finite differences in our DFT code, 2 runs (81 atoms): 281 to 1,231 s each on 16 vCPUs (AMD EPYC, Intel Xeon)."]}